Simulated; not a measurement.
{"material": "amorphous SiO₂/largely crystalline HfO₂ with an oxide layer of 75% Eu and 25% La", "family": "dipole layers between amorphous silica and largely crystalline hafnia", "design": {"dopant": "Eu", "codopant": "La", "share": 25}, "added_cations_1e14_per_cm2": {"Eu": 5.44, "La": 1.81}, "method": "Learned potentials made this structure. NEP89 quenched the two films, and PET-MAD relaxed them, and then, with every mass set to 25 u, melted the middle of the stack at 5000 K, held it at 3200 K for 4.5 ps, cooled it to 1400 K in 9 ps and then to 100 K, and relaxed it. r²SCAN in VASP at 420 eV (PAW, Γ point, dipole correction) then relaxed it for up to 12 steps, towards 0.12 eV/Å. Atoms tagged 0 stayed where the potentials put them, and those tagged 2 moved as one body. A threshold shift is the vacuum step of a blank, which is the same stack with a layer of HfO₂, less this stack's. The learned potential is poor for open 4f shells, so it melted Y in place of Eu, and only the DFT relaxation tells the two apart. There Eu is trivalent, with its 4f electrons held in the core, so their levels are left out of the gap. Our DFT code has no PAW file of Eu, Gd or Yb with 4f in the core, so VASP calculated these cells. The undoped ones are our DFT code's.", "check_against_measurements": "This method missed its check: for six elements, differences between mean shifts were 0.32 V off, where 0.25 was allowed and predicting no change gives 0.44. That supports a large change's direction, and not its size. The other quantities are unchecked. No measured shift was compared for Eu.", "limits": "There is no silicon channel, gate metal or fixed charge, and the layer was put at the interface by hand. The potentials have no explicit long-range electrostatics. PET-MAD's energies favour large dipoles more than r²SCAN's do, so it probably exaggerates differences between layers. The slab's free faces can set its gap. The melt's height is fixed by an assumed volume for each oxide, which the added thickness mostly repeats.", "note": "This is one small glass. Its step scatters from glass to glass by 0.6 to 1.2 V, depending on the layer, so only the mean of many is a prediction. A state's shares are of its weight inside VASP's PAW spheres, and another division would give other shares.", "zero_of_the_shifts": "The blank only adds HfO₂ to HfO₂, which should shift nothing, yet its vacuum step lies 0.26 ± 0.05 V from that of the stack with no layer, for an unknown cause. So the zero of these shifts is unsure by about that much, and those from the blank were mostly more negative than the measured ones.", "threshold_shift_of_all_cells_V": {"mean": -0.453, "standard_error": 0.068, "cells": 128, "mean_from_the_stack_with_no_layer": -0.188}, "r2SCAN": {"vacuum_step_hafnia_less_silica_eV": -1.518, "slab_gap_eV": 4.11, "highest_filled_state_shares": {"O": 0.85, "Si": 0.0, "Hf": 0.04, "Eu": 0.1, "La": 0.01}, "lowest_empty_state_shares": {"O": 0.14, "Si": 0.0, "Hf": 0.86, "Eu": 0.0, "La": 0.0}, "threshold_shift_V": 0.77, "largest_force_left_eV_per_angstrom": 0.685, "dopants": {"Eu": {"effective_coordination_number": 5.22, "oxygen_bond_angstrom": 2.296, "share_of_its_oxygens_on_Si": 0.09, "share_of_its_oxygens_on_Hf": 0.83}, "La": {"effective_coordination_number": 5.3, "oxygen_bond_angstrom": 2.417, "share_of_its_oxygens_on_Si": 0.17, "share_of_its_oxygens_on_Hf": 0.83}}, "Si_O_Si_bridges": 46, "oxygens_on_one_Si": 4, "O_O_bonds": 0}, "structure_from_the_learned_potentials": {"cell_angstrom": [10.5, 10.5, 29.0], "elements": "O Si Si O Si Si O O O O O O O O Si Si O Si O O Si O Si O O O O O O O O O Si Si Si Si O Si O O O O O O O O O Si Si Si O O Si O Si Si Si O O Si O Si O O O O O O O O Si O O O O Hf O Hf Hf O O Hf O O Hf O O O O O O O O O Hf O O O O Hf Hf O Hf Hf Hf O O Hf O Hf O O Hf Hf Hf O Hf O Hf Hf O Hf O O O O O O O O O O O O Hf O O Hf O O Hf Hf O O O O O Eu Eu O O La Eu O O Eu O O La O O Eu Eu O", "tags": "00111101010010011110101010000111100000111001111110000100010111100000100121211221211121122222111212121221122221222221121211111112212111122221121211111111111111111111", "positions_angstrom": [[3.792, 8.636, 7.458], [7.759, 6.128, 5.724], [9.876, 1.128, 9.232], [7.329, 0.798, 12.551], [0.174, 8.656, 8.794], [2.18, 9.515, 10.895], [2.529, 9.743, 5.528], [4.004, 5.244, 9.635], [0.84, 8.974, 7.332], [9.73, 7.334, 8.804], [9.82, 1.981, 7.86], [0.315, 0.647, 5.84], [1.256, 8.507, 10.011], [5.934, 2.507, 5.434], [5.158, 8.145, 8.199], [6.944, 9.809, 13.21], [7.546, 3.189, 11.494], [3.197, 1.143, 8.92], [4.36, 1.633, 12.555], [5.305, 6.587, 7.816], [0.787, 1.509, 11.778], [7.894, 6.068, 7.336], [4.771, 5.308, 11.061], [7.062, 10.428, 5.388], [6.59, 3.308, 9.119], [6.581, 5.103, 5.276], [7.075, 1.338, 7.586], [5.059, 8.904, 5.151], [7.426, 7.683, 5.316], [5.105, 8.32, 9.806], [3.299, 8.767, 11.815], [6.131, 1.115, 10.244], [7.363, 4.204, 10.215], [0.003, 4.905, 5.863], [1.467, 10.311, 6.613], [2.9, 5.617, 5.658], [6.392, 8.9, 7.456], [5.436, 4.038, 5.742], [4.145, 4.088, 11.886], [4.576, 6.686, 11.888], [8.582, 1.349, 10.121], [0.161, 3.307, 5.71], [8.515, 2.015, 5.537], [6.363, 5.34, 10.765], [1.338, 10.454, 11.903], [0.61, 1.658, 10.14], [3.279, 2.363, 10.025], [7.406, 1.586, 11.157], [6.07, 1.796, 8.761], [7.073, 1.446, 5.968], [10.377, 5.223, 7.462], [4.625, 1.343, 8.166], [3.629, 8.592, 5.822], [8.666, 4.943, 9.573], [6.535, 8.962, 5.817], [9.963, 1.967, 6.24], [4.356, 5.309, 8.081], [2.77, 6.807, 18.526], [9.2, 5.596, 5.142], [3.476, 2.605, 11.651], [3.084, 10.332, 9.839], [4.786, 8.235, 11.398], [9.852, 10.022, 9.045], [1.372, 5.433, 5.19], [4.016, 4.548, 5.07], [2.956, 5.472, 7.283], [5.168, 4.098, 7.357], [2.117, 0.875, 7.687], [8.366, 9.099, 13.398], [3.246, 7.139, 5.25], [9.157, 5.873, 8.315], [9.992, 1.715, 12.639], [4.297, 7.442, 23.93], [4.277, 9.397, 20.143], [0.799, 10.256, 23.885], [6.24, 10.307, 19.744], [10.351, 0.06, 15.255], [0.799, 3.636, 22.395], [4.299, 8.888, 22.408], [8.144, 0.78, 19.241], [6.051, 5.051, 21.913], [2.344, 5.274, 19.775], [9.449, 5.691, 17.641], [2.761, 9.564, 17.889], [4.298, 3.635, 22.397], [7.905, 6.24, 19.625], [5.371, 6.914, 19.356], [6.051, 10.301, 21.923], [0.798, 5.001, 23.87], [7.796, 10.255, 23.884], [7.801, 5.002, 23.87], [2.549, 5.05, 21.914], [6.102, 4.214, 18.032], [7.729, 3.749, 20.244], [2.416, 10.274, 19.769], [7.796, 2.198, 23.926], [9.569, 8.664, 18.168], [7.796, 7.442, 23.928], [5.772, 1.618, 19.041], [6.048, 6.298, 23.5], [9.419, 5.357, 15.686], [4.297, 2.196, 23.928], [0.799, 8.889, 22.41], [0.936, 2.49, 18.586], [7.568, 2.502, 18.324], [2.549, 2.521, 22.112], [9.549, 7.775, 22.118], [7.798, 8.889, 22.408], [9.547, 10.301, 21.928], [6.154, 5.204, 19.841], [6.048, 7.774, 22.117], [2.548, 10.302, 21.925], [9.548, 6.296, 23.5], [9.547, 1.054, 23.509], [2.548, 6.297, 23.5], [0.872, 9.066, 20.339], [9.461, 4.973, 19.648], [0.798, 2.198, 23.924], [9.551, 9.874, 19.708], [6.048, 1.05, 23.506], [10.315, 3.674, 15.09], [1.634, 10.482, 16.296], [0.668, 7.589, 13.365], [1.513, 1.995, 16.714], [0.514, 0.551, 18.819], [7.491, 2.096, 16.465], [7.752, 9.01, 20.302], [9.548, 2.522, 22.114], [4.302, 10.254, 23.882], [2.264, 4.118, 18.064], [4.3, 5.001, 23.87], [5.169, 7.078, 16.616], [0.85, 3.757, 20.271], [0.556, 6.219, 19.7], [4.334, 8.052, 18.128], [9.549, 5.05, 21.912], [6.047, 2.522, 22.113], [7.797, 3.637, 22.395], [2.549, 7.776, 22.118], [4.238, 4.227, 20.141], [10.003, 8.684, 14.447], [2.548, 1.052, 23.507], [5.996, 9.324, 18.055], [0.798, 7.442, 23.929], [1.945, 2.578, 12.25], [6.26, 10.248, 14.583], [9.54, 3.214, 18.417], [2.402, 7.183, 14.462], [5.44, 5.016, 15.825], [7.529, 5.002, 15.296], [3.52, 5.35, 14.752], [8.944, 1.855, 14.63], [4.214, 2.862, 18.252], [2.735, 1.686, 19.398], [9.114, 7.412, 15.652], [2.042, 3.958, 15.63], [3.038, 0.092, 15.044], [4.283, 3.003, 16.019], [7.592, 7.576, 17.675], [1.061, 5.906, 15.844], [5.946, 8.967, 12.228], [4.725, 1.242, 14.605], [0.704, 7.245, 17.65], [1.295, 8.502, 15.869]]}, "structure_after_r2SCAN": {"cell_angstrom": [10.5, 10.5, 29.0], "elements": "O Si Si O Si Si O O O O O O O O Si Si O Si O O Si O Si O O O O O O O O O Si Si Si Si O Si O O O O O O O O O Si Si Si O O Si O Si Si Si O O Si O Si O O O O O O O O Si O O O O Hf O Hf Hf O O Hf O O Hf O O O O O O O O O Hf O O O O Hf Hf O Hf Hf Hf O O Hf O Hf O O Hf Hf Hf O Hf O Hf Hf O Hf O O O O O O O O O O O O Hf O O Hf O O Hf Hf O O O O O Eu Eu O O La Eu O O Eu O O La O O Eu Eu O", "tags": "00111101010010011110101010000111100000111001111110000100010111100000100121211221211121122222111212121221122221222221121211111112212111122221121211111111111111111111", "positions_angstrom": [[3.792, 8.636, 7.458], [7.759, 6.128, 5.724], [9.896, 1.137, 9.233], [7.31, 0.639, 12.476], [0.168, 8.643, 8.785], [2.179, 9.441, 10.852], [2.529, 9.743, 5.528], [4.023, 5.164, 9.635], [0.84, 8.974, 7.332], [9.7, 7.345, 8.782], [9.82, 1.981, 7.86], [0.315, 0.647, 5.84], [1.257, 8.438, 9.977], [5.934, 2.507, 5.434], [5.158, 8.145, 8.199], [7.134, 9.519, 12.965], [7.533, 3.138, 11.5], [3.206, 1.088, 8.921], [4.426, 1.434, 12.543], [5.305, 6.587, 7.816], [0.804, 1.47, 11.756], [7.894, 6.068, 7.336], [4.801, 5.194, 11.05], [7.062, 10.428, 5.388], [6.584, 3.31, 9.132], [6.581, 5.103, 5.276], [7.075, 1.338, 7.586], [5.059, 8.904, 5.151], [7.426, 7.683, 5.316], [5.093, 8.26, 9.801], [3.278, 8.686, 11.789], [6.142, 1.081, 10.214], [7.383, 4.184, 10.23], [0.003, 4.905, 5.863], [1.467, 10.311, 6.613], [2.9, 5.617, 5.658], [6.392, 8.9, 7.456], [5.436, 4.038, 5.742], [4.323, 3.902, 11.849], [4.478, 6.57, 11.866], [8.589, 1.356, 10.095], [0.161, 3.307, 5.71], [8.515, 2.015, 5.537], [6.396, 5.337, 10.788], [1.361, 10.419, 11.841], [0.631, 1.691, 10.132], [3.265, 2.247, 10.086], [7.413, 1.537, 11.137], [6.07, 1.802, 8.753], [7.073, 1.446, 5.968], [10.377, 5.223, 7.462], [4.625, 1.343, 8.166], [3.629, 8.592, 5.822], [8.68, 4.927, 9.575], [6.535, 8.962, 5.817], [9.963, 1.967, 6.24], [4.356, 5.309, 8.081], [2.398, 6.432, 18.208], [9.2, 5.596, 5.142], [3.552, 2.462, 11.698], [3.097, 10.235, 9.784], [4.739, 8.121, 11.366], [9.895, 10.032, 9.068], [1.372, 5.433, 5.19], [4.016, 4.548, 5.07], [2.956, 5.472, 7.283], [5.168, 4.098, 7.357], [2.117, 0.875, 7.687], [8.526, 8.828, 12.696], [3.246, 7.139, 5.25], [9.157, 5.873, 8.315], [9.979, 1.671, 12.562], [3.794, 7.024, 23.396], [3.792, 8.97, 19.634], [0.297, 9.839, 23.351], [5.742, 9.869, 19.211], [10.361, -0.367, 14.681], [0.296, 3.219, 21.861], [3.797, 8.47, 21.874], [7.64, 0.354, 18.671], [5.549, 4.634, 21.379], [1.852, 4.857, 19.288], [9.095, 5.381, 17.164], [2.267, 9.165, 17.453], [3.796, 3.218, 21.863], [7.478, 5.824, 19.105], [5.101, 6.495, 18.489], [5.548, 9.884, 21.389], [0.296, 4.584, 23.336], [7.294, 9.838, 23.35], [7.298, 4.585, 23.336], [2.047, 4.632, 21.38], [5.665, 3.785, 17.567], [7.244, 3.337, 19.712], [1.891, 9.89, 19.302], [7.294, 1.78, 23.392], [9.096, 8.294, 17.662], [7.294, 7.025, 23.395], [5.3, 1.193, 18.572], [5.545, 5.88, 22.966], [9.143, 5.076, 15.229], [3.794, 1.778, 23.394], [0.296, 8.472, 21.876], [0.448, 2.094, 18.051], [7.059, 2.105, 17.857], [2.047, 2.104, 21.579], [9.046, 7.358, 21.584], [7.296, 8.471, 21.875], [9.045, 9.884, 21.394], [5.72, 4.837, 19.314], [5.545, 7.357, 21.583], [2.046, 9.885, 21.392], [9.045, 5.879, 22.966], [9.044, 0.637, 22.975], [2.046, 5.88, 22.966], [0.366, 8.639, 19.816], [9.019, 4.576, 19.111], [0.296, 1.78, 23.391], [9.053, 9.49, 19.208], [5.546, 0.633, 22.973], [9.87, 3.311, 14.796], [1.633, 10.065, 15.7], [0.8, 7.32, 12.802], [1.233, 1.495, 16.251], [-0.012, 0.227, 18.492], [6.868, 1.753, 15.946], [7.254, 8.609, 19.782], [9.045, 2.105, 21.58], [3.8, 9.836, 23.348], [1.749, 3.732, 17.591], [3.797, 4.584, 23.336], [4.287, 6.809, 15.824], [0.322, 3.318, 19.752], [0.094, 5.806, 19.231], [3.855, 7.69, 17.531], [9.047, 4.632, 21.379], [5.544, 2.105, 21.58], [7.295, 3.22, 21.862], [2.047, 7.358, 21.584], [3.776, 3.897, 19.636], [10.06, 8.269, 13.881], [2.046, 0.635, 22.974], [5.507, 8.945, 17.482], [0.296, 7.025, 23.395], [2.0, 2.488, 12.34], [6.755, 9.781, 14.489], [9.035, 2.803, 17.842], [2.566, 6.893, 14.001], [5.05, 4.622, 15.344], [7.165, 5.041, 15.028], [3.204, 4.828, 14.116], [8.832, 1.332, 14.505], [3.703, 2.458, 17.785], [2.214, 1.286, 18.946], [9.02, 7.124, 15.099], [1.662, 3.492, 14.939], [3.249, -0.445, 14.759], [3.912, 2.602, 15.57], [7.207, 7.19, 17.094], [0.752, 5.51, 15.342], [5.896, 8.823, 12.205], [5.001, 0.84, 14.56], [0.378, 6.938, 17.154], [1.194, 8.112, 15.357]]}, "run_times": ["melt and quench of 2 cells with the learned potential PET-MAD, 64 runs (164 atoms): 1,841 to 7,386 s each on 4 vCPUs (AMD EPYC, Intel Xeon).", "r²SCAN relaxation in VASP, 128 runs (164 atoms): 1,684 to 7,032 s each on 16 vCPUs (AMD EPYC, Intel Xeon).", "HSE06 single point in VASP, 4 runs (164 atoms): 1,469 to 5,395 s each on 16 vCPUs (AMD EPYC, Intel Xeon)."]}